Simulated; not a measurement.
{"formula": "Sr3BiN", "space_group": "Pm-3m", "property": "point defect", "of": {"defect": "O on N's site"}, "method": {"name": "DD-RSH-CAM supercell at one k-point, with the atoms held where r²SCAN+rVV10 left them after a search in PBEsol, and corrected for its size", "program": "VASP 6.6.1, with our DFT code for the band gap and the permittivities, and pydefect 0.10.1 for the correction", "known_error": "Seventeen donors' levels were 0.19 eV from measured ones on average, but the six deeper than 0.1 eV were 0.4 off and the worst 1.7."}, "notes": ["Charges from +1 to −1 were calculated, in a supercell of 50 atoms whose images lie 11.6 Å apart. There, at one mean-value k-point, away from Γ, VASP relaxed nine defect structures with PBEsol, and then, with r²SCAN+rVV10, the best at each charge that the defect held. A relaxation stops, often at its first step in the second functional, once it is predicted to gain under 4 meV more in the first or 8 meV in the second, and that gain is counted. One that runs out of steps may have up to 50 meV left. The size correction (after Kumagai and Oba) uses a static permittivity of 28.", "Only the nearest neighbours are listed, so longer bonds may be left out.", "A shallow level's depth isn't the hybrid's own, since the model takes its mass and permittivity from the study in r²SCAN.", "The remaining notes are on the crystal's structure and ground state.", "The ground state's two gaps alone don't show whether spin–orbit coupling has inverted the bands.", "Without spin–orbit coupling, the gap in r²SCAN+rVV10 of a compound of Pb, Bi or Po can be far wider than the real one, as it is in PbTe and Bi₂Te₃.", "With spin–orbit coupling a gap in r²SCAN+rVV10 is usually too narrow, unless the bands are inverted, so it needn't be nearer the real one than the gap without."], "caution": "Some of these results are doubtful; see the notes after them.", "values": {"host_band_gap_eV": 0.96, "stable_charges": [1, 0], "transition_levels": [{"charges": "+1/0", "above_valence_band_eV": 0.96, "below_conduction_band_eV": 0.0, "kind": "shallow donor"}]}, "structure": {"cell": {"a": 5.199}, "sites": [["Sr", "3c", 0, 0.5, 0.5], ["Bi", "1a", 0, 0, 0], ["N", "1b", 0.5, 0.5, 0.5]], "relaxed_in": "r²SCAN+rVV10", "starting_structure": "a calculated one from the Materials Project"}, "ground_state": {"method": "r²SCAN+rVV10", "program": "our DFT code", "energy_above_hull_meV_per_atom": 0, "magnetic_order": "none"}, "notes_on_the_results": {"notes": ["VASP then ran DD-RSH-CAM on two of the defect's structures and on the perfect cell, with the atoms held. Those are the states that were stable in r²SCAN or might become so, and the hybrid hasn't tested any other charge. The valence-band top is the perfect cell's highest level, moved by r²SCAN's step from its k-point to the true top, and the gap of 1.0 eV is DD-RSH-CAM's by our DFT code. These values leave out spin–orbit coupling, which narrows the ground state's gap by 0.21 eV. DD-RSH-CAM's share of exact exchange falls from 100% at short range to 11% at long range, which is the inverse of the crystal's electronic permittivity, and is half way between at 0.4 Å.", "As the Fermi level rises through the gap, the defect's charge goes from +1 to 0. (+1/0) is shallow: no deeper state of its electron was found, and a hydrogen-like model with a calculated band mass of 0.32 free-electron masses binds it by under 0.01 eV. No negative state was found to be stable in the gap.", "Counting from the valence-band top, the study from r²SCAN+rVV10's energies, in HSE06's gap of 0.9 eV, has (+1/0) shallow, under 0.01 eV from the conduction-band bottom by a hydrogen-like model.", "At a charge of +1, it has 6 Sr at 2.64 Å, where N had 6 Sr at 2.60 Å.", "In DD-RSH-CAM some of the charge is in a band at a charge of 0, so that state is left out.", "At a charge of −1 the extra electrons spread widely from each of the search's usual starting structures that settled in PBEsol, whose conduction band lies too low. So three distorted starting structures were relaxed again at a k-point where that band lies 0.49 eV higher. None gave a settled structure with those electrons localised in the gap. A DX centre isn't ruled out.", "These further numbers aren't settled. A state at a charge of 0 isn't counted, since some of the charge is in a band. If it is counted, then by DD-RSH-CAM's own states, at +1 and 0, (+1/0) lies 0.30 eV inside the conduction band. The energy of so spread an electron depends on the cell. At its one k-point, the perfect crystal's lowest empty level lies 0.57 eV above the conduction-band bottom, and the electron gains up to 0.18 eV by exchange with itself.", "The remaining notes are on the crystal's structure and ground state.", "Learned potentials relaxed some other structures of this formula and put them higher, and DFT didn't calculate them, so one may still be lower."]}, "run_times": {"this_property": ["Our DFT code, r²SCAN DFPT permittivity and Born charges with their ground state (5 atoms, 256 k-points, 2,048-point k-mesh for the density and further k-points of its own for the field's response): 40 s on 4 vCPUs (AMD EPYC).", "Our DFT code, RPA@r²SCAN dielectric matrix at one q-point with its ground state (5 atoms, 4 k-points, 1,261 empty bands, 150 eV screening cutoff): 11 s on 16 vCPUs (AMD EPYC).", "Our DFT code, DD-RSH-CAM single point (5 atoms, 108 k-points): 19 s on 16 vCPUs (AMD EPYC).", "Our DFT code, r²SCAN single point, 2 runs (5 atoms): 5 s (54 k-points) and 6 s (256 k-points) on 4 vCPUs (AMD EPYC).", "Our DFT code, r²SCAN single point with band energies, 3 runs (5 atoms): from 5 s (256 k-points, bands at 2 k-points) to 10 s (256 k-points, bands at 44 k-points) on 4 vCPUs (AMD EPYC), summing to 21 s.", "Our DFT code, HSE06 single point (5 atoms, 108 k-points): 14 s on 16 vCPUs (AMD EPYC).", "Our DFT code, r²SCAN DFPT Γ-point phonons, permittivity and Born charges with their ground state (5 atoms, 256 k-points, 2,048-point k-mesh for the density and further k-points of its own for the field's response): 26 s on 16 vCPUs (AMD EPYC).", "pydefect, finite-size charge corrections, 9 runs: 2 to 3 s each on 4 vCPUs (AMD EPYC), summing to 24 s.", "Its runs, timed or not, include those on the perfect crystal, and the semilocal search for the defect's structures."]}}